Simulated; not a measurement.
{"formula": "NbTeO5", "space_group": "P1", "property": "Bader charges", "method": {"name": "r²SCAN, with Bader's analysis of the density", "program": "our DFT code", "known_error": "In our tests on over 100 crystals, our DFT code's and VASP's mean charges of an element differed by 0.01 e in the median, and by about 0.3 e at most, in perchlorates, where our DFT code's match a calculation with all the electrons."}, "notes": ["Sites are numbered by element in the order of the structure's list, and are given only where an element's atoms differ by 0.05 e or more.", "A Bader charge is not an oxidation state: in a salt it's usually smaller, and in an alloy it also counts how the atoms share the space.", "Our own script averages the atoms' charges, and gives any maximum of the density on a bond between two like atoms of a non-metal or metalloid to those atoms.", "The values leave out spin–orbit coupling.", "The remaining notes are on the crystal's structure and ground state.", "The gap in r²SCAN is typically 20 to 30% too narrow, by our tests."], "values": {"mean_charges_e": {"Nb": 2.88, "Te": 3.04, "O": -1.18}, "charges_of_unlike_sites_e": {"Nb1": 2.91, "Nb2": 2.84, "Te1": 2.57, "Te2": 3.52, "O1": -1.15, "O2": -1.17, "O3": -1.19, "O4": -1.06, "O5": -1.22, "O6": -1.22, "O7": -1.19, "O8": -1.2, "O9": -1.25, "O10": -1.18}, "mean_basin_volumes_Å3": {"Nb": 9.4, "Te": 11.4, "O": 13.3}}, "structure": {"cell": {"a": 4.837, "b": 5.537, "c": 7.331, "alpha": 69.87, "beta": 73.61, "gamma": 76.8}, "sites": [["Nb", "1a", 0, 0, 0], ["Nb", "1a", 0.0194, 0.0075, 0.5024], ["Te", "1a", 0.5005, 0.5027, 0.2805], ["Te", "1a", 0.5428, 0.4805, 0.784], ["O", "1a", 0.0648, 0.9125, 0.2602], ["O", "1a", 0.2626, 0.2513, 0.8922], ["O", "1a", 0.2608, 0.7382, 0.8943], ["O", "1a", 0.3641, 0.0966, 0.4778], ["O", "1a", 0.408, 0.6025, 0.5414], ["O", "1a", 0.6756, 0.3312, 0.0331], ["O", "1a", 0.6836, 0.7993, 0.1109], ["O", "1a", 0.8244, 0.7069, 0.6806], ["O", "1a", 0.8278, 0.1801, 0.7341], ["O", "1a", 0.8626, 0.3413, 0.3475]], "relaxed_in": "r²SCAN", "starting_structure": "a calculated one from the Alexandria database"}, "ground_state": {"method": "r²SCAN", "program": "our DFT code", "energy_above_hull_meV_per_atom": 51, "magnetic_order": "none"}, "run_times": {"this_property": ["Our DFT code, r²SCAN single point with Bader charges (14 atoms, 240 k-points): 20 s on 16 vCPUs (AMD EPYC)."]}}